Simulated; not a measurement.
{"formula": "RbKTeO3", "space_group": "P-3", "property": "effective masses", "method": {"name": "r²SCAN without spin–orbit coupling or phonons, as the bare bands' conductivity masses, averaged over each edge's carriers at 300 K", "program": "The DFT code and BoltzTraP2 26.3.1", "known_error": "We have no test on bands as narrow as its holes', whose masses depend strongly on the functional, and whose real carriers often hop as small polarons, while in our tests the electrons' masses of 12 semiconductors were 8% off HSE06's."}, "notes": ["A carrier's mass is the harmonic mean over directions.", "The distance to the next band is the least at one k-point, among the states within 0.1 eV of the edge.", "Coordinates of k are in the reciprocal axes of the conventional cell.", "The remaining notes are on the crystal's structure and ground state.", "The gap in r²SCAN is typically 20 to 30% too narrow, by our tests."], "values": {"electron_mass_mₑ": 1.3, "electron_masses_by_direction_mₑ": {"in the ab plane": 1.1, "along c": 2.1}, "electron_density_of_states_mass_mₑ": 2.1, "effective_density_of_conduction_states_at_300_K_per_cm3": 7.6e+19, "conduction_bottom_at": "near k = (0.33, 0.34, 0.16)", "distance_to_the_next_conduction_band_eV": 0.74, "hole_mass_mₑ": 4.3, "hole_masses_by_direction_mₑ": {"in the ab plane": 9.9, "along c": 2.0}, "hole_density_of_states_mass_mₑ": 4.5, "effective_density_of_valence_states_at_300_K_per_cm3": 2.4e+20, "valence_top_at": "A", "distance_to_the_next_valence_band_eV": 0.04}, "structure": {"cell": {"a": 6.367, "c": 7.277}, "sites": [["Rb", "2d", "1/3", "2/3", 0.1302], ["K", "1a", 0, 0, 0], ["K", "1b", 0, 0, 0.5], ["Te", "2d", "1/3", "2/3", 0.6469], ["O", "6g", 0.1355, 0.3723, 0.7634]], "relaxed_in": "r²SCAN", "starting_structure": "a calculated one, made by putting other elements into a structure from the Materials Project or the Crystallography Open Database and relaxing it with the learned potential PET-OMat"}, "ground_state": {"method": "r²SCAN", "program": "dft", "energy_above_hull_meV_per_atom": 0, "magnetic_order": "none"}, "run_times": {"this_property": ["r²SCAN single point with band energies, 2 runs (12 atoms, 4×4×4 k-mesh): 14 s (bands at 1 k-point) and 17 s (bands at 52 k-points) on 4 vCPUs (Intel Xeon).", "r²SCAN single point with band energies, 4 runs (12 atoms, 4×4×4 k-mesh): from 11 s (bands at 114 k-points) to 22 s (bands at 320 k-points) on 16 vCPUs (Intel Xeon), summing to 71 s.", "BoltzTraP2, band interpolation and Boltzmann transport (12 atoms, 6 bands, 413 irreducible k-points): 7 s on 4 vCPUs (Intel Xeon).", "Together these used 21 vCPU-minutes."]}}